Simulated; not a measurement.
{"formula": "WCrAl2", "space_group": "P4mm", "property": "orbital make-up of the electronic states", "method": {"name": "r²SCAN, with Löwdin's projections of the states", "program": "our DFT code", "known_error": "In our tests on 61 crystals, our DFT code and VASP agreed within 0.05 eV on a centre and 1 point on a share nine times in ten, but another choice of orbitals often changes a share by 10 to 60% of itself, and typically moves a centre by 0.1 eV, or by 0.3 for an early metal's d and 0.7 for a metal's p."}, "notes": ["Our DFT code projects the states on free atoms' orbitals, made orthogonal by Löwdin's method, and our own script averages over energy, so counts and shares are approximate.", "A shell's centre is the mean energy of the middle 80% of its filled states, over all its element's atoms, and its marks are the means around their 10% and 90% points. Its count includes its share of the bonds, so a formally empty shell has one too.", "Energies are from the Fermi level, and states are counted down to −17 eV. A shell may have gaps between its marks, so its centre is a mean and needn't be a level. Weight in a distant band can pull a mark far out, and the centre too.", "Densities of states are of both spins, and are converged to about 5%, except beside narrow peaks and in dips. Those at the Fermi level are averaged over about 0.1 eV, so beside a steep edge they take in its tail.", "The rest of the states lies in shells that aren't named, such as most elements' outer s, or in no orbital, as between the atoms. Most metals' empty p shells aren't projected on, so their neighbours' counts and shares take in part of that weight.", "These states are calculated without spin–orbit coupling, which would split W 5d.", "The remaining notes are on the crystal's structure and ground state.", "r²SCAN puts the magnetic metals Cr, Fe and Co too low in energy beside many of their compounds, so one that has been made can seem unstable, most of all where that element is among its competing phases."], "values": {"filled_shells": {"W 5d": {"electrons_per_atom": 5.1, "centre_eV": -2.48, "lower_mark_eV": -4.9, "upper_mark_eV": -0.7}, "Cr 3d": {"electrons_per_atom": 5.3, "centre_eV": -1.71, "lower_mark_eV": -4.1, "upper_mark_eV": -0.4}, "Al 3p": {"electrons_per_atom": 2.2, "centre_eV": -3.8, "lower_mark_eV": -7.9, "upper_mark_eV": -0.8}}, "states_at_the_fermi_level_per_eV_per_atom": 0.4, "mean_states_per_eV_per_atom_in_ranges_from_the_fermi_level": {"−1.5 to 0 eV": 0.88, "−0.3 to 0 eV": 0.62, "0 to 0.3 eV": 0.33, "0 to 1.5 eV": 0.33}, "shares_at_the_fermi_level_percent": {"Cr 3d": 49, "W 5d": 27, "Al 3p": 14, "the rest": 9}, "states_at_the_fermi_level_per_eV_per_atom_of_its_element": {"W 5d": 0.44, "Cr 3d": 0.78, "Al 3p": 0.12}}, "structure": {"cell": {"a": 3.11, "c": 5.838}, "sites": [["W", "1a", 0, 0, 0], ["Cr", "1b", 0.5, 0.5, 0.2225], ["Al", "1a", 0, 0, 0.4665], ["Al", "1b", 0.5, 0.5, 0.733]], "relaxed_in": "r²SCAN", "starting_structure": "a calculated one from the Alexandria database"}, "ground_state": {"method": "r²SCAN", "program": "our DFT code", "energy_above_hull_meV_per_atom": 132, "magnetic_order": "none"}, "notes_on_the_results": {"notes": ["Within 1.5 eV of the Fermi level the density of states, per eV and atom and averaged over about 0.1 eV, is highest (1.24) at the lower end of that range. Within 1.5 eV of the Fermi level it is lowest (0.25) at +0.55 eV."]}, "run_times": {"this_property": ["Our DFT code, r²SCAN single point with density of states (4 atoms, 726 k-points, 4,851-point k-mesh for the density of states): 21 s on 4 vCPUs (AMD EPYC)."]}}